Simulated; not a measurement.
{"formula": "Ca2Ir4ZnAs3", "space_group": "P-4m2", "property": "Mössbauer parameters", "of": {"nucleus": "193Ir"}, "method": {"name": "r²SCAN", "program": "dft", "known_error": "These runs use's own PAW data, which differ from the ground state's."}, "notes": ["Spin–orbit coupling is left out, which can move the gradients at and beside Ir. In our tests it moved some heavy elements' by next to nothing, and Bi's in Bi₂Se₃ by over half."], "caution": "Some of these results are doubtful; see the notes after them.", "values": {"sites": {"Ir1": {"isomer_shift_mm_per_s": -1.13, "quadrupole_splitting_mm_per_s": -0.08, "Vzz_1e21_V_per_m2": -0.54, "asymmetry": 0, "Vzz_axis": "along c"}, "Ir2": {"isomer_shift_mm_per_s": -1.15, "quadrupole_splitting_mm_per_s": 0.28, "Vzz_1e21_V_per_m2": 1.82, "asymmetry": 0, "Vzz_axis": "along c"}, "Ir3": {"isomer_shift_mm_per_s": 0.59, "quadrupole_splitting_mm_per_s": 3.84, "Vzz_1e21_V_per_m2": 24.4, "asymmetry": 0.37, "Vzz_axis": "at right angles to c"}}, "mean_isomer_shift_mm_per_s": -0.28}, "structure": {"cell": {"a": 4.156, "c": 10.247}, "sites": [["Ca", "2g", 0, 0.5, 0.2547], ["Ir", "1a", 0, 0, 0], ["Ir", "1b", 0.5, 0.5, 0], ["Ir", "2g", 0, 0.5, 0.6331], ["Zn", "1c", 0.5, 0.5, 0.5], ["As", "1d", 0, 0, 0.5], ["As", "2g", 0, 0.5, 0.8637]], "relaxed_in": "r²SCAN", "starting_structure": "a calculated one from the Alexandria database"}, "ground_state": {"method": "r²SCAN", "program": "dft", "energy_above_hull_meV_per_atom": 33, "magnetic_order": "none"}, "notes_on_the_results": {"notes": ["The parameters are for atoms at rest. Velocities are for the γ ray of 73 keV. The splitting has the sign of eQVzz, for the ground level's tabulated quadrupole moment Q of +751 mb (Stone, IAEA, INDC(NDS)-0833, 2021). A site's number counts its element's sites in the structure's order.", "At Ir1, a coarser mesh of k-points changes the quadrupole splitting by 0.02 mm/s.", "At Ir2, a coarser mesh of k-points changes the quadrupole splitting by 0.03 mm/s.", "By Löwdin's projections in the DFT code, Ir1's d orbitals hold 8.14 electrons, and dxy + dx²−y² − (dxz + dyz)/2 − dz² is −0.24, with z along the axis of Vzz; Ir2's d orbitals hold 8.13 electrons, and dxy + dx²−y² − (dxz + dyz)/2 − dz² is −0.15, with z along the axis of Vzz; Ir3's d orbitals hold 8.33 electrons, and dxy + dx²−y² − (dxz + dyz)/2 − dz² is −0.15, with z along the axis of Vzz. These counts move charge from anions to cations, so they compare only between sites with like neighbours, and to about 0.03 electron. A positive imbalance makes Vzz more positive, but uneven p orbitals, which aren't counted, often outweigh it.", "The isomer shift is against Ir metal, from the density at the nucleus by a straight line that is fitted to the measured shifts of 7 sites. So few sites make the known error itself unsure, and five of them are complex ions, which we calculated in salts of our own choice."]}, "run_times": {"this_property": ["r²SCAN single point with electric field gradients (10 atoms, 2,250 k-points): 4.6 min on 4 vCPUs (Intel Xeon).", "r²SCAN single point with electric field gradients on a coarser k-mesh as a check (10 atoms, 1,024 k-points): 55 s on 4 vCPUs (Intel Xeon).", "r²SCAN single point (10 atoms, 486 k-points): 39 s on 4 vCPUs (AMD EPYC).", "Together these used 25 vCPU-minutes."]}}